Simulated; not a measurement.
{"formula": "RbPuH2Br8", "space_group": "P-1", "property": "altermagnetism and spin splitting", "method": {"name": "r²SCAN+rVV10", "program": "dft", "known_error": "Its classing of a given order agreed with a second analysis for all 137 antiferromagnets in our tests, so it is as sure as the calculated order and structure."}, "notes": ["The values leave out spin–orbit coupling.", "The remaining notes are on the crystal's structure and ground state.", "A partly filled 5f shell has several states in r²SCAN, and a calculation can end in one that is up to 0.1 eV per atom above the lowest, with another gap and another ranking of the magnetic orders.", "The moments on plutonium are the spins alone, without the orbital moment, which opposes the spin and is usually as large or larger. The real moments on plutonium, and their order, may be quite different, or they may vanish.", "r²SCAN puts the filled 5f levels of plutonium too high and the empty ones too low, so the real gap may be much wider than r²SCAN's, as it was by 1.5 to 2 eV in our tests of three dioxides.", "r²SCAN+rVV10 can choose the wrong magnetic order, or give one to a crystal that really has none."], "caution": "The crystal's structure or ground state is in some doubt; see the notes after the results.", "structure": {"cell": {"a": 6.643, "b": 8.14, "c": 6.852, "alpha": 85.95, "beta": 98.77, "gamma": 101.56}, "sites": [["Rb", "1a", 0, 0, 0], ["Pu", "1e", 0.5, 0.5, 0], ["H", "2i", 0.3768, 0.8124, 0.6033], ["Br", "2i", 0.2, 0.8956, 0.5572], ["Br", "2i", 0.1275, 0.4331, 0.7857], ["Br", "2i", 0.4245, 0.7854, 0.1184], ["Br", "2i", 0.3453, 0.324, 0.3114]], "relaxed_in": "r²SCAN+rVV10", "starting_structure": "a calculated one from the Alexandria database"}, "values": {"is_altermagnet": false, "largest_spin_moment_within_a_sphere_μB": 3.48}, "ground_state": {"method": "r²SCAN+rVV10", "program": "dft", "energy_above_hull_meV_per_atom": 44, "magnetic_order": "antiferromagnetic"}, "notes_on_the_results": {"notes": ["In the calculated order, spins are opposed in all of the Pu–Pu pairs at 6.64 Å and in all at 6.85 Å. The real crystal's pattern can be another.", "It isn't an altermagnet, since a translation takes one spin's atoms to the other's, which makes the two spins' bands the same at every k-point. None of the orders that were searched is one.", "The remaining notes are on the crystal's structure and ground state.", "The crystal's relaxation moved far from the starting structure.", "The crystal's strongest bonds, judged by their lengths, formed layers before its relaxation, and now form a three-dimensional network."]}}